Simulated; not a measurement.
{"formula": "Cu2ZnInSe4", "space_group": "I-42m", "property": "Bader charges", "method": {"name": "r²SCAN, with Bader's analysis of the density", "program": "our DFT code", "known_error": "In our tests on over 100 crystals, our DFT code's and VASP's mean charges of an element differed by 0.01 e in the median, and by about 0.3 e at most, in perchlorates, where our DFT code's match a calculation with all the electrons."}, "notes": ["A Bader charge is not an oxidation state: in a salt it's usually smaller, and in an alloy it also counts how the atoms share the space.", "Our own script averages the atoms' charges, and gives any maximum of the density on a bond between two like atoms of a non-metal or metalloid to those atoms.", "Electrons between the atoms, as in an electride, count as an atom's unless the density has a maximum there."], "structure": {"cell": {"a": 5.668, "c": 11.435}, "sites": [["Cu", "4d", 0, 0.5, 0.25], ["Zn", "2a", 0, 0, 0], ["In", "2b", 0, 0, 0.5], ["Se", "8i", 0.2382, 0.2382, 0.1343]], "relaxed_in": "r²SCAN", "starting_structure": "a calculated one from the Alexandria database"}, "values": {"mean_charges_e": {"Cu": 0.48, "Zn": 0.8, "In": 1.12, "Se": -0.72}, "mean_basin_volumes_Å3": {"Cu": 15.0, "Zn": 14.8, "In": 20.7, "Se": 29.5}}, "ground_state": {"method": "r²SCAN", "program": "our DFT code", "energy_above_hull_meV_per_atom": 17, "magnetic_order": "none"}, "run_times": {"this_property": ["Our DFT code, r²SCAN single point with Bader charges (8 atoms, 432 k-points): 30 s on 4 vCPUs (AMD EPYC)."]}}